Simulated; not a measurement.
{"formula": "BaCu2P4", "space_group": "Fddd", "property": "vacancy", "of": {"defect": "P vacancy", "charge": 0}, "method": {"name": "r²SCAN supercell, relaxed in a fixed cell", "program": "dft", "known_error": "In 25 pure metals the vacancy's energy was 0.3 eV from the measured one on average and up to 1.1 eV off; no alloy or metallic compound was checked, and of magnetic compounds only two oxides, whose O vacancies were 0.3 and 0.9 eV too high."}, "notes": ["It is in a supercell of 56 atoms that repeats every 10.2 Å.", "In the compound the chemical potential of P is at most its element's, and wherever it is lower, the vacancy costs less by as much."], "structure": {"origin_choice": 2, "cell": {"a": 5.436, "b": 10.204, "c": 18.948}, "sites": [["Ba", "8a", 0.125, 0.125, 0.125], ["Cu", "16g", 0.125, 0.125, 0.5033], ["P", "32h", 0.0578, 0.3154, 0.5707]], "relaxed_in": "r²SCAN", "starting_structure": "a calculated one from the Materials Project"}, "values": {"formation_energy_with_its_atom_put_in_its_element_eV": 1.37, "the_same_with_no_atom_moved_eV": 1.95, "element_as": "black P (space group Cmce; measured enthalpies usually start from red P or else from white P, which lies higher)", "change_of_net_moment_muB": 0.0}, "ground_state": {"method": "r²SCAN", "program": "dft", "energy_above_hull_meV_per_atom": 0, "magnetic_order": "none"}, "notes_on_the_results": {"notes": ["Relaxing moves the nearest atoms: 2 P by 0.11 Å outwards on average; 2 Cu by 0.36 Å outwards on average.", "A learned potential (PET-OMat) gave DFT its first guess, and found no other low minimum by pushing the atoms around this vacancy. From the undistorted crystal, DFT reached the same energy."]}, "run_times": {"this_property": ["The learned potential PET-OMat, relaxations of a supercell with a vacancy (55 atoms, 1 defect position): 45 s on 16 vCPUs (AMD EPYC).", "r²SCAN relaxation in a fixed cell, 3 runs (3×3×3 k-mesh): from 72 s (56 atoms, 5 steps) to 80 s (55 atoms, 5 steps) on 16 vCPUs (AMD EPYC), summing to 3.8 min.", "r²SCAN single point, 7 runs: from 43 s (55 atoms, 3×3×3 k-mesh) to 2.4 min (55 atoms, 144 k-points) on 16 vCPUs (AMD EPYC), summing to 11 min.", "r²SCAN single point (14 atoms, 108 k-points): 12 s on 4 vCPUs (AMD EPYC).", "Together these used 4.1 vCPU-hours.", "Its runs, timed or not, include those on the perfect crystal, but not any shared ones behind its element's energy."]}}